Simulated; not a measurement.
{"formula": "Ba3RhN3", "space_group": "P6_3/m", "property": "electric field gradients and quadrupole couplings", "method": {"name": "r²SCAN", "program": "dft", "known_error": "In our tests on 74 crystals, none a known magnet or with a U, 83 quadrupole couplings lay typically 10% from the measured ones, but small ones can be far off, and in four salts with nearly degenerate d orbitals Fe's Mössbauer splittings were mostly 1.6 to 3 times too large."}, "notes": ["The gradients are for atoms at rest. Vzz is the tensor's principal value of largest size. A coupling is the size of eQVzz/h, for the isotope's tabulated quadrupole moment Q (Stone, IAEA, INDC(NDS)-0833, 2021).", "The remaining notes are on the crystal's structure and ground state.", "r²SCAN can give a metal moments that are too large, or that the real one lacks, and can choose the wrong order."], "caution": "Some of these results are doubtful; see the notes after them.", "values": {"sites": {"Ba": {"Vzz_1e21_V_per_m2": 16.0, "asymmetry": 0.07, "isotope": "137Ba", "quadrupole_coupling_size_MHz": 91.1, "highest_NQR_line_MHz": 45.6}, "Rh": {"Vzz_1e21_V_per_m2": -12.2, "asymmetry": 0.0}, "N": {"Vzz_1e21_V_per_m2": -2.66, "asymmetry": 0.5, "Vzz_axis": "along c", "isotope": "14N", "quadrupole_coupling_size_MHz": 1.31, "highest_NQR_line_MHz": 1.15}}}, "structure": {"cell": {"a": 8.077, "c": 5.601}, "sites": [["Ba", "6h", 0.3648, 0.0977, 0.25], ["Rh", "2c", "1/3", "2/3", 0.25], ["N", "6h", 0.1141, 0.6897, 0.25]], "relaxed_in": "r²SCAN", "starting_structure": "a calculated one from the Open Quantum Materials Database"}, "ground_state": {"method": "r²SCAN", "program": "dft", "energy_above_hull_meV_per_atom": 82, "magnetic_order": "ferrimagnetic", "kind_of_order_is_decided_in_this_method": false}, "notes_on_the_results": {"notes": ["At N, a coarser mesh of k-points changes the gradient by 19%.", "By Löwdin's projections, N's p orbital along the axis of Vzz holds 1.45 electrons, and the two across it 1.31 each on average. These counts move charge from anions to cations, so they compare only between sites with like neighbours, and to about 0.03 electron. In our tests an imbalance of under 0.2 electron followed the gradient poorly.", "At Ba and Rh, a coarser mesh of k-points may change the gradient by up to a quarter, or by 0.04 × 10²¹ V/m² where it is small.", "The gradients are those of the magnetic state, whose order, uneven filling of the orbitals or slight distortion can give a site a gradient or an asymmetry that the structure's symmetry forbids. Where it makes a site's atoms differ, the largest is given. Vzz runs from −2.66 to −2.55 at N and from −12.2 to −11.8 at Rh. An NQR line leaves out the hyperfine field of that order, which would split it.", "The remaining notes are on the crystal's structure and ground state.", "The magnetic order is undecided, since the lowest states are too close to rank with confidence."]}, "run_times": {"this_property": ["r²SCAN single point with electric field gradients, 2 runs (14 atoms, spin-polarised): 2.0 min (768 k-points) and 4.7 min (324 k-points) on 16 vCPUs (AMD EPYC).", "r²SCAN single point (14 atoms, 324 k-points, spin-polarised): 4.4 min on 16 vCPUs (AMD EPYC).", "Together these used 3.0 vCPU-hours."]}}